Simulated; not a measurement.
{"material": "amorphous SiO₂/largely crystalline HfO₂ with an oxide layer of 75% Lu and 25% Dy", "family": "dipole layers between amorphous silica and largely crystalline hafnia", "design": {"dopant": "Dy", "codopant": "Lu", "share": 75}, "added_cations_1e14_per_cm2": {"Dy": 1.81, "Lu": 5.44}, "method": "Learned potentials made this structure. NEP89 quenched the two films, and PET-MAD relaxed them, and then, with every mass set to 25 u, melted the middle of the stack at 5000 K, held it at 3200 K for 4.5 ps, cooled it to 1400 K in 9 ps and then to 100 K, and relaxed it. r²SCAN in our DFT code at 500 eV (PAW, Γ point, dipole correction) then relaxed it for up to 12 steps, towards 0.12 eV/Å. Atoms tagged 0 stayed where the potentials put them, and those tagged 2 moved as one body. The undoped stacks' and crystalline oxides' values were calculated beforehand in our DFT code, with the same PAW files. A threshold shift is the vacuum step of a blank, which is the same stack with a layer of HfO₂, less this stack's. The learned potential is poor for open 4f shells, so it melted Y in place of Dy, and only the DFT relaxation tells the two apart. There Dy is trivalent, with its 4f electrons held in the core, so their levels are left out of the gap.", "check_against_measurements": "This method missed its check: for six elements, differences between mean shifts were 0.32 V off, where 0.25 was allowed and predicting no change gives 0.44. That supports a large change's direction, and not its size. The other quantities are unchecked. Measured with Dy alone, in other stacks: about −0.25 V from a 1 nm cap, of which an unknown share reached the interface (Van Elshocht et al., Journal of Vacuum Science and Technology B 27, 209, 2009). No measured shift was compared for Lu.", "limits": "There is no silicon channel, gate metal or fixed charge, and the layer was put at the interface by hand. The potentials have no explicit long-range electrostatics. PET-MAD's energies favour large dipoles more than r²SCAN's do, so it probably exaggerates differences between layers. The slab's free faces can set its gap. The melt's height is fixed by an assumed volume for each oxide, which the added thickness mostly repeats.", "note": "This is one small glass. Its step scatters from glass to glass by 0.6 to 1.2 V, depending on the layer, so only the mean of many is a prediction. A state's shares are as our DFT code divides it among the atoms, and another division would give other shares.", "caution": "Some of these results are doubtful; see the notes after them.", "zero_of_the_shifts": "The blank only adds HfO₂ to HfO₂, which should shift nothing, yet its vacuum step lies 0.26 ± 0.05 V from that of the stack with no layer, for an unknown cause. So the zero of these shifts is unsure by about that much, and those from the blank were mostly more negative than the measured ones.", "threshold_shift_of_all_cells_V": {"mean": -0.384, "standard_error": 0.072, "cells": 127, "mean_from_the_stack_with_no_layer": -0.117}, "r2SCAN": {"vacuum_step_hafnia_less_silica_eV": -1.293, "slab_gap_eV": 4.193, "highest_filled_state_shares": {"O": 0.88, "Si": 0.0, "Hf": 0.02, "Lu": 0.09, "Dy": 0.01}, "lowest_empty_state_shares": {"O": 0.4, "Si": 0.0, "Hf": 0.59, "Lu": 0.0, "Dy": 0.0}, "threshold_shift_V": 0.295, "largest_force_left_eV_per_angstrom": 0.115, "dopants": {"Dy": {"effective_coordination_number": 4.1, "oxygen_bond_angstrom": 2.197, "share_of_its_oxygens_on_Si": 0.44, "share_of_its_oxygens_on_Hf": 0.44}, "Lu": {"effective_coordination_number": 4.96, "oxygen_bond_angstrom": 2.194, "share_of_its_oxygens_on_Si": 0.46, "share_of_its_oxygens_on_Hf": 0.46}}, "Si_O_Si_bridges": 42, "oxygens_on_one_Si": 12, "O_O_bonds": 0}, "structure_from_the_learned_potentials": {"cell_angstrom": [10.5, 10.5, 29.0], "elements": "O O Si Si Si Si O Si O O O Si O O O O O O O O Si Si Si Si O O O O O O O Si O O O O O O Si O Si O O O Si Si Si Si O O Si Si Si O O O Si O O O O O O Si Si Si O O O O O O Hf O O O Hf O Hf O O Hf Hf O Hf O O O O Hf O Hf Hf O O O O O O O O O O O O O O O O Hf O O Hf Hf O Hf O O O O Hf Hf Hf O Hf Hf Hf Hf O O O O O O Hf O O O O Hf Hf O O Hf Lu Lu O O O O Lu O Dy O Dy O Lu O O Lu O O O Lu", "tags": "01000011111001110101001001000010001001101101101111101111101100010011000011211122222122212221112211222121211111121222211212121221121122211211212111111111111111111111", "positions_angstrom": [[1.488, 1.186, 6.867], [3.502, 1.444, 9.693], [5.208, 3.607, 6.211], [2.001, 6.512, 8.432], [0.108, 1.765, 7.561], [2.524, 10.424, 6.641], [9.887, 3.661, 11.264], [7.827, 0.953, 11.716], [2.362, 5.866, 14.547], [2.886, 10.469, 11.793], [7.032, 2.318, 12.092], [10.142, 4.735, 7.861], [2.964, 9.984, 8.16], [1.655, 7.585, 12.606], [5.254, 9.614, 9.817], [7.495, 10.366, 12.806], [0.076, 7.246, 5.068], [9.172, 8.222, 19.903], [6.92, 10.474, 6.08], [4.256, 2.368, 11.93], [5.449, 0.636, 6.414], [6.545, 5.991, 6.353], [6.161, 5.813, 11.551], [3.738, 6.014, 6.076], [5.057, 3.62, 7.827], [2.299, 4.515, 16.697], [7.717, 6.801, 5.597], [5.443, 2.107, 5.734], [2.614, 6.814, 5.243], [1.752, 9.341, 5.709], [2.11, 6.923, 10.012], [5.653, 4.68, 8.891], [9.348, 0.839, 7.052], [1.266, 7.563, 7.436], [7.582, 8.485, 10.618], [9.539, 5.99, 7.041], [3.376, 6.123, 7.661], [0.546, 7.545, 15.119], [9.242, 5.07, 10.694], [9.103, 8.836, 6.182], [3.108, 1.431, 11.252], [0.15, 1.862, 9.212], [10.342, 3.314, 7.081], [9.579, 1.14, 11.587], [5.716, 3.108, 11.56], [9.23, 7.217, 5.997], [0.003, 2.263, 10.778], [4.197, 8.432, 16.07], [5.311, 5.777, 10.123], [9.118, 4.66, 9.121], [9.678, 8.582, 15.0], [4.172, 0.146, 9.039], [1.973, 7.382, 14.22], [6.02, 3.442, 9.988], [10.298, 6.255, 11.1], [1.933, 4.963, 12.025], [1.435, 6.34, 11.428], [7.96, 9.428, 8.277], [1.54, 2.121, 11.447], [7.413, 0.6, 10.193], [6.523, 4.466, 5.785], [3.907, 4.44, 5.648], [3.986, 0.092, 5.894], [6.985, 9.6, 9.656], [1.427, 7.761, 5.819], [8.323, 10.082, 6.85], [5.616, 4.496, 12.38], [6.078, 7.046, 12.537], [5.176, 6.732, 5.886], [1.083, 5.178, 8.472], [6.45, 5.825, 8.003], [5.37, 0.556, 8.033], [7.517, 1.788, 19.818], [5.712, 2.886, 20.076], [7.474, 4.261, 22.11], [3.992, 5.583, 18.36], [5.864, 9.739, 18.37], [9.225, 5.705, 20.22], [7.475, 8.042, 23.489], [0.479, 6.795, 21.908], [3.974, 4.267, 22.12], [5.725, 5.378, 22.393], [3.972, 8.045, 23.495], [7.484, 8.352, 17.93], [5.725, 0.133, 22.402], [0.474, 4.266, 22.119], [9.224, 1.496, 23.882], [5.819, 0.35, 20.223], [2.223, 1.501, 23.889], [3.974, 2.797, 23.513], [5.724, 1.498, 23.88], [0.501, 7.14, 19.773], [7.432, 7.133, 19.835], [2.146, 0.377, 20.147], [2.224, 9.193, 23.926], [2.224, 3.945, 23.933], [0.565, 5.742, 18.311], [2.225, 0.54, 16.65], [9.221, 3.941, 23.931], [0.477, 9.52, 22.11], [3.967, 1.548, 21.926], [5.599, 8.199, 19.68], [2.223, 6.751, 23.873], [4.107, 0.336, 18.385], [7.473, 1.543, 21.924], [9.243, 2.938, 20.125], [0.377, 3.2, 18.155], [5.692, 5.681, 20.298], [7.352, 5.762, 18.441], [5.76, 4.336, 18.573], [0.422, 3.484, 15.011], [3.962, 6.796, 21.909], [9.215, 9.634, 18.374], [0.476, 8.043, 23.494], [5.726, 9.189, 23.921], [2.224, 0.139, 22.407], [7.474, 9.516, 22.103], [0.477, 8.529, 18.206], [3.489, 8.354, 17.569], [3.972, 9.52, 22.11], [2.104, 9.79, 18.375], [0.474, 2.796, 23.514], [4.021, 1.754, 19.826], [9.225, 6.746, 23.861], [0.409, 1.827, 19.8], [9.224, 5.377, 22.393], [2.224, 5.383, 22.398], [3.923, 6.991, 19.794], [5.118, 9.802, 16.238], [5.727, 3.943, 23.932], [7.527, 3.206, 18.325], [9.02, 5.177, 16.645], [5.722, 6.749, 23.86], [0.476, 1.548, 21.927], [7.474, 2.794, 23.51], [2.217, 5.685, 20.28], [9.198, 0.369, 20.2], [9.223, 9.186, 23.919], [0.244, 0.571, 18.202], [9.172, 4.439, 18.566], [9.226, 0.133, 22.403], [3.033, 8.461, 14.857], [7.472, 6.79, 21.906], [2.203, 4.386, 18.629], [4.073, 5.04, 15.732], [0.436, 1.487, 16.026], [5.955, 4.638, 16.556], [3.677, 3.086, 14.841], [2.253, 2.869, 19.981], [7.48, 0.433, 18.209], [7.236, 6.431, 16.38], [7.8, 5.49, 11.27], [0.887, 10.314, 12.606], [9.674, 9.775, 16.118], [4.056, 1.49, 16.277], [8.346, 7.654, 14.946], [7.734, 8.33, 12.665], [9.836, 9.077, 13.466], [2.312, 8.211, 19.888], [1.956, 3.391, 13.586], [4.102, 2.965, 18.064], [5.105, 7.113, 15.849], [1.24, 1.177, 14.087], [0.507, 5.345, 15.987]]}, "structure_after_r2SCAN": {"cell_angstrom": [10.5, 10.5, 29.0], "elements": "O O Si Si Si Si O Si O O O Si O O O O O O O O Si Si Si Si O O O O O O O Si O O O O O O Si O Si O O O Si Si Si Si O O Si Si Si O O O Si O O O O O O Si Si Si O O O O O O Hf O O O Hf O Hf O O Hf Hf O Hf O O O O Hf O Hf Hf O O O O O O O O O O O O O O O O Hf O O Hf Hf O Hf O O O O Hf Hf Hf O Hf Hf Hf Hf O O O O O O Hf O O O O Hf Hf O O Hf Lu Lu O O O O Lu O Dy O Dy O Lu O O Lu O O O Lu", "tags": "01000011111001110101001001000010001001101101101111101111101100010011000011211122222122212221112211222121211111121222211212121221121122211211212111111111111111111111", "positions_angstrom": [[1.488, 1.186, 6.867], [3.493, 1.476, 9.625], [5.208, 3.607, 6.211], [2.001, 6.512, 8.432], [0.108, 1.765, 7.561], [2.524, 10.424, 6.641], [9.855, 3.644, 11.252], [7.838, 0.942, 11.697], [2.278, 5.815, 14.426], [2.916, 10.481, 11.721], [7.073, 2.322, 12.074], [10.142, 4.735, 7.861], [2.964, 9.984, 8.16], [1.602, 7.557, 12.502], [5.241, 9.62, 9.82], [7.483, 10.367, 12.792], [0.076, 7.246, 5.068], [9.064, 8.104, 19.693], [6.92, 10.474, 6.08], [4.302, 2.358, 11.839], [5.449, 0.636, 6.414], [6.545, 5.991, 6.353], [6.132, 5.8, 11.528], [3.738, 6.014, 6.076], [5.057, 3.62, 7.827], [2.156, 4.346, 16.481], [7.717, 6.801, 5.597], [5.443, 2.107, 5.734], [2.614, 6.814, 5.243], [1.752, 9.341, 5.709], [2.111, 6.939, 9.991], [5.653, 4.68, 8.891], [9.348, 0.839, 7.052], [1.266, 7.563, 7.436], [7.543, 8.453, 10.565], [9.539, 5.99, 7.041], [3.376, 6.123, 7.661], [0.503, 7.512, 15.005], [9.212, 5.052, 10.665], [9.103, 8.836, 6.182], [3.126, 1.448, 11.187], [0.143, 1.846, 9.202], [10.342, 3.314, 7.081], [9.581, 1.116, 11.552], [5.76, 3.102, 11.528], [9.23, 7.217, 5.997], [-0.011, 2.258, 10.756], [4.136, 8.342, 15.871], [5.261, 5.749, 10.115], [9.098, 4.629, 9.099], [9.65, 8.535, 14.843], [4.172, 0.146, 9.039], [1.913, 7.333, 14.1], [6.089, 3.453, 9.965], [10.275, 6.232, 11.036], [1.908, 4.919, 11.917], [1.408, 6.306, 11.356], [7.96, 9.428, 8.277], [1.541, 2.117, 11.386], [7.408, 0.588, 10.183], [6.523, 4.466, 5.785], [3.907, 4.44, 5.648], [3.986, 0.092, 5.894], [6.965, 9.601, 9.633], [1.427, 7.761, 5.819], [8.323, 10.082, 6.85], [5.642, 4.476, 12.37], [6.022, 7.036, 12.503], [5.176, 6.732, 5.886], [1.083, 5.178, 8.472], [6.45, 5.825, 8.003], [5.37, 0.556, 8.033], [7.399, 1.669, 19.598], [5.596, 2.767, 19.865], [7.358, 4.146, 21.882], [3.874, 5.461, 18.105], [5.766, 9.62, 18.152], [9.116, 5.59, 20.0], [7.358, 7.927, 23.26], [0.363, 6.681, 21.679], [3.858, 4.152, 21.891], [5.608, 5.263, 22.165], [3.856, 7.93, 23.266], [7.389, 8.23, 17.717], [5.608, 0.019, 22.173], [0.358, 4.151, 21.891], [9.108, 1.382, 23.653], [5.712, 0.229, 19.999], [2.107, 1.386, 23.661], [3.858, 2.682, 23.284], [5.608, 1.384, 23.651], [0.393, 7.023, 19.55], [7.323, 7.023, 19.617], [2.033, 0.255, 19.931], [2.108, 9.079, 23.697], [2.108, 3.831, 23.704], [0.449, 5.618, 18.092], [2.119, 0.458, 16.461], [9.104, 3.827, 23.702], [0.361, 9.405, 21.881], [3.85, 1.433, 21.698], [5.48, 8.073, 19.44], [2.106, 6.636, 23.644], [3.997, 0.202, 18.178], [7.356, 1.429, 21.696], [9.127, 2.824, 19.908], [0.249, 3.065, 17.925], [5.568, 5.563, 20.07], [7.25, 5.64, 18.241], [5.654, 4.213, 18.366], [0.279, 3.413, 14.821], [3.846, 6.681, 21.68], [9.11, 9.521, 18.177], [0.36, 7.929, 23.266], [5.61, 9.074, 23.692], [2.108, 0.024, 22.178], [7.358, 9.401, 21.874], [0.366, 8.409, 17.992], [3.377, 8.248, 17.334], [3.856, 9.406, 21.881], [1.994, 9.679, 18.159], [0.358, 2.682, 23.285], [3.909, 1.63, 19.6], [9.109, 6.632, 23.633], [0.295, 1.71, 19.586], [9.108, 5.262, 22.165], [2.108, 5.269, 22.17], [3.811, 6.864, 19.564], [5.048, 9.706, 16.039], [5.611, 3.828, 23.703], [7.409, 3.085, 18.115], [8.903, 5.052, 16.437], [5.606, 6.634, 23.631], [0.36, 1.434, 21.698], [7.358, 2.68, 23.281], [2.111, 5.565, 20.052], [9.087, 0.254, 19.984], [9.107, 9.072, 23.691], [0.145, 0.449, 18.004], [9.049, 4.318, 18.356], [9.109, 0.018, 22.174], [2.994, 8.417, 14.657], [7.356, 6.675, 21.677], [2.082, 4.258, 18.407], [3.969, 4.935, 15.597], [0.307, 1.418, 15.875], [5.875, 4.529, 16.355], [3.594, 2.992, 14.669], [2.141, 2.744, 19.748], [7.375, 0.321, 17.994], [7.155, 6.323, 16.182], [7.779, 5.504, 11.24], [0.882, 10.265, 12.46], [9.594, 9.735, 15.938], [3.961, 1.372, 16.072], [8.336, 7.579, 14.807], [7.692, 8.313, 12.606], [9.819, 9.021, 13.31], [2.209, 8.088, 19.654], [1.863, 3.318, 13.472], [4.008, 2.836, 17.841], [5.031, 7.019, 15.662], [1.175, 1.109, 13.959], [0.39, 5.266, 15.801]]}, "notes_on_the_results": {"known_limit": "Where our DFT code holds a lanthanide's 4f shell in the core, it uses pslibrary's PAW files with an added f projector. That projector was set by agreement with VASP, so a repeat in VASP isn't wholly independent. "}, "run_times": ["melt and quench of 2 cells with the learned potential PET-MAD, 64 runs (164 atoms): 2,667 to 5,602 s each on 4 vCPUs (AMD EPYC, Intel Xeon).", "r²SCAN relaxation in our DFT code, 127 runs (164 atoms): 112 to 2,844 s each on 16 vCPUs (AMD EPYC, Intel Xeon).", "HSE06 single point in our DFT code, 4 runs (164 atoms): 563 to 2,771 s each on 16 vCPUs (AMD EPYC, Intel Xeon)."]}